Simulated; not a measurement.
{"formula": "CaNiIn2", "space_group": "Cmcm", "property": "shifts of the vibrations at Γ with pressure", "method": {"name": "harmonic modes at Γ, from force constants by perturbation theory in r²SCAN, in cells with 2% less and more volume, with the shape and atoms relaxed", "program": "The DFT code, with our own scripts for the modes and their slopes", "known_error": "In our only test on a metal, Sb, the slope was nearly twice the measured one, while in 14 insulators without moments, half of 62 measured slopes, all under 10 cm⁻¹ per GPa, were met within 0.4."}, "notes": ["A Grüneisen parameter is −d ln ν/d ln V, and a slope is that times the frequency over the bulk modulus, both at zero pressure and 0 K.", "In our tests, two codes' Grüneisen parameters differed by up to 0.15 for lines above 170 cm⁻¹, and mostly by up to 0.4 for those from 90 to 150, and none under 90 was compared. For a line near 90 cm⁻¹ that pressure softens fast, they were −5.9 and −4.4.", "In our tests on 20 non-magnetic metals in r²SCAN, 1.5 times the k-points along each axis changed the highest line's Grüneisen parameter by 3% or less in 18, and by 10 and 14% in the other two.", "The k-points can move a metal's low modes far: in our tests a denser mesh raised one by half in one metal, and made a large imaginary one real in another."], "caution": "Some of these results are doubtful; see the notes after them.", "values": {"highest_mode_slope_cm-1_per_GPa": 6.2, "highest_mode_gruneisen_parameter": 2.03, "least_gruneisen_parameter_of_modes_from_50_cm-1": 0.9, "modes": [{"frequency_cm-1": 77, "symmetry": "B1u", "allowed_in": "infrared", "gruneisen_parameter": 1.5, "slope_cm-1_per_GPa": 1.8, "kinetic_energy_and_motion": "In 96%"}, {"frequency_cm-1": 89, "symmetry": "Au", "allowed_in": "neither Raman nor infrared", "gruneisen_parameter": 1.9, "slope_cm-1_per_GPa": 2.7, "kinetic_energy_and_motion": "In 100%"}, {"frequency_cm-1": 92, "symmetry": "B3g", "allowed_in": "Raman", "gruneisen_parameter": 1.8, "slope_cm-1_per_GPa": 2.6, "kinetic_energy_and_motion": "In 91%"}, {"frequency_cm-1": 102, "symmetry": "Ag", "allowed_in": "Raman", "gruneisen_parameter": 1.8, "slope_cm-1_per_GPa": 2.9, "kinetic_energy_and_motion": "In 65%, Ca 21%"}, {"frequency_cm-1": 104, "symmetry": "B1g", "allowed_in": "Raman", "gruneisen_parameter": 0.9, "slope_cm-1_per_GPa": 1.6, "kinetic_energy_and_motion": "In 67%, Ni 32%"}, {"frequency_cm-1": 109, "symmetry": "B3g", "allowed_in": "Raman", "gruneisen_parameter": 1.8, "slope_cm-1_per_GPa": 3.2, "kinetic_energy_and_motion": "In 87%"}, {"frequency_cm-1": 127, "symmetry": "B2g", "allowed_in": "Raman", "gruneisen_parameter": 1.1, "slope_cm-1_per_GPa": 2.2, "kinetic_energy_and_motion": "In 100%"}, {"frequency_cm-1": 128, "symmetry": "Ag", "allowed_in": "Raman", "gruneisen_parameter": 1.1, "slope_cm-1_per_GPa": 2.2, "kinetic_energy_and_motion": "Ni 59%, In 41%"}, {"frequency_cm-1": 141, "symmetry": "B2u", "allowed_in": "infrared", "gruneisen_parameter": 1.5, "slope_cm-1_per_GPa": 3.4, "kinetic_energy_and_motion": "Ni 69%, In 30%"}, {"frequency_cm-1": 145, "symmetry": "B2u", "allowed_in": "infrared", "gruneisen_parameter": 1.4, "slope_cm-1_per_GPa": 3.2, "kinetic_energy_and_motion": "In 89%"}, {"frequency_cm-1": 145, "symmetry": "B1g", "allowed_in": "Raman", "gruneisen_parameter": 2.1, "slope_cm-1_per_GPa": 4.8, "kinetic_energy_and_motion": "Ca 76%, Ni 19%"}, {"frequency_cm-1": 146, "symmetry": "B1u", "allowed_in": "infrared", "gruneisen_parameter": 1.7, "slope_cm-1_per_GPa": 4.0, "kinetic_energy_and_motion": "Ca 76%, Ni 18%"}, {"frequency_cm-1": 152, "symmetry": "Ag", "allowed_in": "Raman", "gruneisen_parameter": 1.6, "slope_cm-1_per_GPa": 3.8, "kinetic_energy_and_motion": "In 72%"}, {"frequency_cm-1": 154, "symmetry": "B3u", "allowed_in": "infrared", "gruneisen_parameter": 2.2, "slope_cm-1_per_GPa": 5.4, "kinetic_energy_and_motion": "Ca 62%, Ni 38%"}, {"frequency_cm-1": 167, "symmetry": "B3u", "allowed_in": "infrared", "gruneisen_parameter": 1.8, "slope_cm-1_per_GPa": 4.8, "kinetic_energy_and_motion": "Ni 44%, In 30%, Ca 26%"}, {"frequency_cm-1": 172, "symmetry": "B3g", "allowed_in": "Raman", "gruneisen_parameter": 1.48, "slope_cm-1_per_GPa": 4.1, "kinetic_energy_and_motion": "Ca 63%, Ni 24%"}, {"frequency_cm-1": 177, "symmetry": "B1g", "allowed_in": "Raman", "gruneisen_parameter": 1.78, "slope_cm-1_per_GPa": 5.0, "kinetic_energy_and_motion": "Ni 48%, In 29%, Ca 23%"}, {"frequency_cm-1": 179, "symmetry": "B2u", "allowed_in": "infrared", "gruneisen_parameter": 2.09, "slope_cm-1_per_GPa": 6.0, "kinetic_energy_and_motion": "Ca 80%"}, {"frequency_cm-1": 179, "symmetry": "B1u", "allowed_in": "infrared", "gruneisen_parameter": 1.66, "slope_cm-1_per_GPa": 4.8, "kinetic_energy_and_motion": "Ni 62%, In 28%"}, {"frequency_cm-1": 188, "symmetry": "B3g", "allowed_in": "Raman", "gruneisen_parameter": 1.46, "slope_cm-1_per_GPa": 4.4, "kinetic_energy_and_motion": "Ni 62%, Ca 29%"}, {"frequency_cm-1": 190, "symmetry": "Ag", "allowed_in": "Raman", "gruneisen_parameter": 2.03, "slope_cm-1_per_GPa": 6.2, "kinetic_energy_and_motion": "Ca 66%, In 22%"}], "bulk_modulus_GPa": 62, "percent_change_of_axes_for_1_percent_of_volume": {"a": 0.25, "b": 0.5, "c": 0.26}}, "structure": {"cell": {"a": 4.315, "b": 10.465, "c": 7.549}, "sites": [["Ca", "4c", 0, 0.0599, 0.25], ["Ni", "4c", 0, 0.7817, 0.25], ["In", "8f", 0, 0.3484, 0.0528]], "relaxed_in": "r²SCAN", "starting_structure": "a calculated one from the Materials Project"}, "ground_state": {"method": "r²SCAN", "program": "dft", "energy_above_hull_meV_per_atom": 2, "magnetic_order": "none"}, "notes_on_the_results": {"notes": ["If it's really a metal, free electrons largely hide the infrared lines.", "A separate calculation of its harmonic spectrum, by frozen waves, found no imaginary mode at its own wavevectors."]}, "run_times": {"this_property": ["r²SCAN relaxation in a fixed cell, 6 runs (8 atoms, 540 k-points): from 10 s (1 step) to 18 s (3 steps) on 16 vCPUs (AMD EPYC), summing to 86 s.", "r²SCAN DFPT Γ-point phonons with their ground state, 3 runs (8 atoms, 540 k-points): 9.4 to 10 min each on 16 vCPUs (AMD EPYC), summing to 29 min.", "Together these used 8.2 vCPU-hours."]}}